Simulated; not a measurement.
{"film": "amorphous In₂O₃", "defect": "a doubly ionised oxygen vacancy", "series": "Oxygen vacancies in whole cells of amorphous In–Ga–Zn oxides, from film to film", "method": "Plane-wave PAW DFT in our DFT code, at the one k-point (¼, ¼, ¼) and at the film's own fixed lattice. r²SCAN found the structures, with the middle of a smooth cutoff at 330 eV in the searches and then at 540 eV. HSE06, DD-PBE0 and HISS are single points at those structures, at 510 eV. DD-PBE0 has 1/ε∞ = 0.243 of exact exchange, by the film's calculated ε∞, and HISS is a double range-separated hybrid. An even number of electrons was relaxed without spin, and then tested for a lower magnetic state in r²SCAN, but not in the hybrids. \"HSE06, relaxed\" has each structure converged again in HSE06. The search alone was at the k-point (½, ½, ½). A site is named by the metals about its O in the perfect film. A vacancy's site is the O's place that is left over when all O are matched to those by the least movement. The vacancy was relaxed at every O, and again with each near O halfway into it. Further starts came from a learned potential, which relaxed nine hard shakes at every O, and annealed the 16 lowest sites for 16 ps at up to 900 K. The neutral vacancy was relaxed at every O and about the lowest ionised forms, with metals drawn together, but had no anneal of its own, which may raise the level. A neutral form counts only if it keeps its electrons, though one that gives them to the conduction band may lie lower. A minimum or a hop wasn't kept if its atoms that move over 0.5 Å (16 or more, for a neutral form) form a chain across the cell, and so join their own images. A glass can relax for good when it's disturbed. So at low or limiting minima the defect was undone and the film relaxed, and any gain of over 0.05 eV was added back there, and at each minimum that is nearer to that film than to the first. That test can miss a gain, so a low site may still owe some of its depth to one. It can also find a gain that a form hadn't taken, which puts that form too high. A vacancy's O was put back in its own place and in other holes, 24 of them for the lowest sites. A minimum's chain across the cell was counted from the first film. But once the search had ended, up to two refused minima of charge +2 were tested further, if they lay over 0.05 eV under the lowest and had no chain as counted from a film that had relaxed for good. Each was kept if it stayed that low after more tests for a gain, and also after allowing for its change against plain vacancies in a cell four times as large. A gain that those tests found was also added back at any kept minimum that is nearer to its film than to every earlier one. The table's energies are r²SCAN single points at 540 eV on the search's structures. An O's lowest minimum may also be one that the search for hops came upon, and the low sites were searched hardest. The cell's lowest were relaxed again at 540 eV. A linear fit of ours, of the hybrids' energies to interatomic distances, then picked any further minima of charge +2 that a hybrid might put under the lowest, and up to three of those were converged too. One was passed over if it lay in another relaxed film, or if its own or a neighbour's undoing showed a gain in r²SCAN, or by that fit one of over half its depth in a hybrid. No value is the fit's. A formation energy has the Fermi level at the same method's conduction edge, with the atoms at rest, counts O from ½O₂ and H from ½H₂, and has Kumagai and Oba's correction for a charge's images, as the mean over the cell's converged structures at that charge. The level is the Fermi level at which the lowest forms that were found at the two charges tie, wherever they lie in the cell. It's counted from that edge, so one in the gap is negative. Lengths, charges and harmonic wavenumbers are r²SCAN's. In, Ga and Zn count as bonded to O within 2.65, 2.35 and 2.5 Å, and to H within 2.45, 2.2 and 2.25. A bond to O is broken or made if it passes that by 0.15 Å on both sides.", "film's_making": "The film is modelled by 7 cubic, periodic and stoichiometric cells of 180 atoms, with no surface and no hydrogen of their own. A learned potential cooled each from a melt, at 30 K/ps from 1,900 to 700 K, at no pressure. Most compositions were cooled more slowly, but those like this one then tend to crystallise. 5 more of this film's cells were dropped for beginning to crystallise. r²SCAN relaxed the cells to zero pressure, though a cube keeps a shear stress of about 1 GPa, and aged them: it put a vacancy (neutral, and +2) or a proton at each O, or a hydride beside each metal atom, relaxed, undid that and relaxed again, and kept any form that was over 0.04 eV lower with no O–O or metal–metal bond. A wider search can still find lower ones. A sputtered or ALD film isn't made so, and its structure may differ.", "known_errors": "In six cells of different compositions, r²SCAN's search for the ionised vacancy went on with more starts at every O, about 65% more hops and a longer anneal at 1,000 K, which lowered the lowest site in two, by 0.05 and 0.15 eV (2 and 10% of the long-range barrier). None of those cells was of lowered density. A minimum that is nearer to several relaxed films than to the first takes the greatest of their gains, which may be too much. At the search's own sites every method takes r²SCAN's gain, which the lowest has in about a third of the cells. Some of a site's depth in a hybrid may be a gain of the film's that r²SCAN lacks. The remaining tests were of defects at single sites in such films. Forms in five compositions were relaxed again in cells eight times as large, in r²SCAN at the lower cutoff and with no new search. Some bare vacancies then gave their electrons to the band, and fell by 0.4 to 1.5 eV (30% of r²SCAN's gap or more), so the small cell can hold forms that a film wouldn't. They were all three neutral ones whose filled level lay within 0.3 eV of the conduction edge, three of 13 from there to 0.7, and seven of nine at +1 within 0.6, but none of 13 deeper forms. With electrons kept at the defect, 39 levels moved by 0.05 eV (root mean square; 4% of that gap), and 81 formation energies by 0.06, but 20 others, in which more than five atoms move over 0.5 Å, by 0.18 (15%). At the same structures, 16 r²SCAN levels differed in VASP by 0.04 eV, and 40 formation energies by 0.07 (root mean squares; 3 and 5% of the gap). From each method's conduction edge, 29 levels lay on average 0.57 eV higher in r²SCAN than in the RPA with G₀W₀'s edge, and 0.40 higher in HSE06 (19 and 14% of G₀W₀'s gap). DD-PBE0's and HISS's differed from the RPA's by 2 and 5% of it (root mean squares), though their gaps are 17% wider.", "lab_check": "We found no measured thermodynamic level or formation energy of this defect in an amorphous film, so those and their trends with composition are unchecked. In crystalline ZnO, each method makes the vacancy deep, with no stable +1 charge, as is observed. Its filled level's depth there was 32% (1.0 eV) less than its absorption peak's energy in HSE06, which misses our bar of 0.8 eV, and 9 to 11% less in DD-PBE0 and HISS. With no bar set, 53 neutral vacancies' filled levels in amorphous InGaZnO₄ were compared with the mean optical depths of states in two sorts of transistor, which were put down to vacancies only by comparison with DFT. On average HSE06's were 17 and 31% too shallow, DD-PBE0's 36 and 13% too deep, and HISS's within 15%. HSE06's gap of amorphous InGaZnO₄ is 21% under measured ones, and DD-PBE0's and HISS's are 8 to 9% over.", "cell": {"name": "cell 3", "atoms": "In72 O108", "side_Å": 13.46, "film's_density_g/cm³": 6.77, "defects_per_cm³": "4e+20"}, "table_in_r²SCAN": {"columns": "the O that was taken out and its metals; after a plain relaxation, the O whose place is vacant, the furthest move of an atom in Å and the energy; and the energy of the lowest minimum that was found with the first O's place vacant. Energies are in eV, over the table's lowest.", "rows": ["72 In4 72 0.9 1.55 1.55", "73 In4 73 1.0 0.98 0.59", "74 In4 74 0.8 1.51 1.51", "75 In4 75 1.4 0.27 0.27", "76 In4 76 1.1 1.97 1.68", "77 In4 81 1.7 1.58 2.54", "78 In3 78 0.5 1.03 0.91", "79 In4 79 0.8 1.56 1.32", "80 In4 80 0.7 1.40 1.11", "81 In3 81 0.6 1.34 1.28", "82 In4 108 1.6 0.60 none", "83 In3 83 0.7 1.65 1.65", "84 In3 84 0.9 1.24 1.24", "85 In4 85 0.4 2.38 2.28", "86 In4 86 1.1 1.60 1.60", "87 In4 87 1.4 1.59 1.59", "88 In4 88 0.8 2.28 2.10", "89 In3 89 1.3 0.77 0.59", "90 In4 90 0.6 1.03 0.86", "91 In4 91 0.5 1.48 1.48", "92 In4 92 0.7 1.30 1.30", "93 In4 121 2.4 1.03 1.72", "94 In4 94 1.1 0.97 0.97", "95 In3 95 0.4 1.53 0.89", "96 In4 96 0.7 1.96 1.96", "97 In4 97 0.5 1.85 1.85", "98 In3 174 3.1 0.36 none", "99 In4 99 0.8 1.67 1.49", "100 In3 100 0.6 1.58 1.50", "101 In4 101 0.7 1.86 1.86", "102 In4 102 0.8 0.98 0.78", "103 In4 103 1.4 1.13 1.13", "104 In4 104 0.6 1.38 1.38", "105 In3 105 0.4 1.34 1.32", "106 In4 137 2.2 0.82 1.73", "107 In4 107 1.4 0.70 0.30", "108 In4 108 1.4 0.28 0.00", "109 In3 109 0.8 0.51 0.29", "110 In4 110 1.0 1.89 1.89", "111 In3 111 0.9 1.33 0.88", "112 In4 112 0.8 0.58 0.28", "113 In3 113 0.6 1.95 1.93", "114 In3 114 0.5 1.14 0.68", "115 In3 115 0.8 0.58 0.13", "117 In4 117 0.5 2.02 2.02", "118 In4 118 0.7 2.88 2.88", "119 In4 119 1.1 0.90 0.88", "120 In4 120 0.8 1.31 1.10", "121 In4 121 0.4 1.03 1.02", "122 In4 122 0.9 1.40 1.36", "123 In3 123 0.4 1.78 1.62", "124 In4 124 0.8 0.67 0.67", "125 In3 125 1.1 0.82 0.82", "126 In3 126 0.5 1.42 1.42", "127 In3 127 0.7 1.41 1.41", "128 In4 128 0.4 1.28 1.28", "129 In3 114 1.8 1.12 2.28", "130 In3 130 0.7 1.16 1.10", "131 In3 131 1.0 0.57 0.55", "132 In4 132 0.4 1.05 0.96", "133 In3 133 0.8 0.63 0.51", "134 In5 134 0.3 1.58 1.58", "135 In3 135 0.9 2.50 2.50", "136 In4 126 1.6 1.47 1.70", "137 In3 137 0.9 0.95 0.75", "138 In3 138 0.4 1.87 1.87", "139 In4 139 0.9 2.21 2.21", "140 In4 140 0.7 2.31 2.31", "141 In4 141 0.4 1.45 1.45", "142 In4 173 2.2 0.66 0.68", "143 In4 143 0.4 0.99 0.76", "144 In4 144 0.9 0.68 0.64", "145 In4 145 0.6 0.97 0.44", "146 In4 146 0.7 1.40 1.40", "147 In4 147 0.9 1.40 1.40", "148 In3 148 0.6 1.90 1.73", "149 In3 149 0.4 1.73 0.79", "150 In4 161 1.7 1.15 1.22", "151 In3 151 0.5 2.55 2.55", "152 In3 152 1.0 1.47 1.47", "153 In4 153 0.9 0.88 0.61", "154 In4 91 2.3 1.48 none", "155 In4 153 2.6 0.88 2.27", "156 In4 156 0.3 0.32 0.32", "157 In4 157 1.1 0.68 0.68", "158 In3 158 1.1 0.41 0.31", "159 In4 159 0.5 1.15 1.15", "160 In4 160 0.8 1.34 1.34", "161 In4 161 1.2 1.15 1.12", "162 In4 162 1.0 0.78 0.58", "163 In4 163 0.9 1.87 1.70", "164 In4 164 1.6 1.36 1.36", "165 In3 165 1.1 0.70 0.41", "166 In3 166 1.1 0.53 0.51", "167 In3 167 0.6 1.46 1.46", "168 In4 168 0.9 1.58 1.32", "169 In3 115 2.1 0.58 0.87", "170 In4 161 2.2 1.15 1.31", "171 In3 171 0.4 1.12 1.12", "172 In4 172 0.6 1.19 1.02", "173 In3 173 0.6 0.66 0.65", "174 In4 174 0.9 0.45 0.01", "175 In4 175 0.4 1.46 1.46", "176 In3 176 0.8 1.24 1.24", "177 In4 177 0.6 1.43 1.43", "178 In3 178 0.7 1.17 1.17", "179 In3 179 0.8 2.01 2.01"], "after_a_plain_relaxation": {"mean_eV": 1.27, "standard_deviation_eV": 0.53, "mean_by_metals_eV": {"In3": "1.23 at 39 sites", "In4": "1.29 at 67 sites"}}}, "O_whose_plain_relaxation_failed_or_spanned_the_cell": {"In3": 1}, "cell's_gap_eV": {"r²SCAN": 0.95, "HSE06": 1.92, "DD-PBE0": 2.54, "HISS": 2.86, "HSE06, relaxed": 2.01}, "lowest_at_charge_+2": [{"site": "O 108 (In4)", "its_metals_in_the_perfect_film_(and_how_many_O_each_has)": "In at 2.09 Å (5 O), In at 2.15 Å (5 O), In at 2.17 Å (5 O), In at 2.33 Å (6 O)", "film's_change": {"furthest_move": "O by 1.43 Å", "move_over_0.5_Å": "10 O and 5 In", "bonds_broken": "8 In–O", "bonds_made": "13 In–O"}, "atoms_within_3.5_Å_xyz": "O -0.65 1.03 0.96; In 1.00 -0.62 1.50; O 1.68 -1.07 -0.64; In -1.99 -0.61 0.56; O -0.39 -2.24 1.30; O -1.76 -1.47 -1.30; In 0.25 -1.71 -2.00; In -0.27 2.61 -0.56; O 1.26 1.57 -1.78; O 2.60 0.86 1.28; O -1.87 1.89 -1.65; In 2.96 0.75 -0.83; O 0.35 0.18 3.39", "formation_energy_eV": {"r²SCAN": 1.09, "HSE06": 1.35, "DD-PBE0": 1.9, "HISS": 2.54, "HSE06, relaxed": 1.43}}, {"site": "O 174 (In4)", "its_metals_in_the_perfect_film_(and_how_many_O_each_has)": "In at 2.09 Å (4 O), In at 2.20 Å (5 O), In at 2.29 Å (5 O), In at 2.31 Å (6 O)", "film's_change": {"furthest_move": "O by 1.54 Å", "move_over_0.5_Å": "10 O and 3 In", "bonds_broken": "9 In–O", "bonds_made": "11 In–O"}, "atoms_within_3.5_Å_xyz": "O 0.28 -0.98 1.70; In -1.59 -0.01 1.58; O 1.93 -1.23 -0.61; In 1.61 0.47 -1.72; In 1.79 0.61 1.81; In 0.73 -2.65 0.25; O -2.15 1.64 0.61; O 2.73 1.28 0.06; O 0.17 1.87 2.42; O 0.39 -0.44 -3.19; O -1.14 -3.06 -0.35; O 1.06 2.37 -2.31", "formation_energy_eV": {"r²SCAN": 1.1, "HSE06": 1.22, "DD-PBE0": 1.77, "HISS": 2.27, "HSE06, relaxed": 1.31}}, {"site": "O 174 (In4)", "its_metals_in_the_perfect_film_(and_how_many_O_each_has)": "In at 2.09 Å (4 O), In at 2.20 Å (5 O), In at 2.29 Å (5 O), In at 2.31 Å (6 O)", "film's_change": {"furthest_move": "In by 1.38 Å", "move_over_0.5_Å": "3 In and 11 O", "bonds_broken": "10 In–O", "bonds_made": "10 In–O"}, "atoms_within_3.5_Å_xyz": "O 0.40 -0.84 1.38; In -1.50 -0.18 1.72; O 1.85 -1.30 -0.96; In 1.64 0.52 -1.78; In 1.75 0.72 1.82; In 0.77 -2.60 0.22; O -2.13 1.58 0.87; O 2.76 1.27 0.05; O -1.72 1.46 -2.31; O 0.22 1.97 2.57; O -1.09 -3.06 -0.45", "formation_energy_eV": {"r²SCAN": 1.22, "HSE06": 1.26, "DD-PBE0": 1.81, "HISS": 2.24, "HSE06, relaxed": 1.33}}], "lowest_at_charge_0,_from_233_starts": [{"site": "O 109 (In3)", "trapped_electrons": {"of_the_highest_filled_level": "In with 4 O has 23% (and gains 0.69 e), In with 5 O has 12% (and gains 0.34 e)", "closest_of_those_metals": "In–In at 2.82 Å, against 3.27 in the perfect film"}, "film's_change": {"furthest_move": "O by 1.72 Å", "move_over_0.5_Å": "8 O and 2 In", "bonds_broken": "4 In–O", "bonds_made": "8 In–O"}, "atoms_within_3.5_Å_xyz": "O -0.41 0.93 1.16; In -1.47 1.28 -0.81; In 0.70 -1.00 1.86; O -0.73 -2.53 -0.29; O 2.51 -0.48 1.02; O -2.85 -0.10 0.24; O 0.93 -1.05 -2.61; In 2.64 -0.88 -1.13; In -2.28 0.33 2.21; O -0.03 2.75 -1.69; O -1.05 -1.21 2.88; In -1.07 -0.21 -3.18; O 2.89 1.13 -1.33; In -0.03 3.18 1.21; O 1.91 2.67 0.91", "formation_energy_eV": {"r²SCAN": 2.39, "HSE06": 2.38, "DD-PBE0": 2.38, "HISS": 2.99, "HSE06, relaxed": 2.39}}, {"site": "O 89 (In3)", "trapped_electrons": {"of_the_highest_filled_level": "In with 3 O has 23% (and gains 0.66 e), In with 4 O has 14% (and gains 0.40 e)", "closest_of_those_metals": "In–In at 2.92 Å, against 3.35 in the perfect film"}, "film's_change": {"furthest_move": "In by 0.89 Å", "move_over_0.5_Å": "2 In and 1 O", "bonds_broken": "1 In–O", "bonds_made": "2 In–O"}, "atoms_within_3.5_Å_xyz": "In 0.57 -1.37 0.25; In 1.40 1.41 0.57; O 0.93 2.16 -1.53; In -1.40 -0.37 -2.67; O 2.37 -1.75 -0.84; O -2.67 -1.01 -1.12; O 0.71 -2.06 2.29; O -0.79 -3.09 -0.07; O 0.59 -0.31 -3.15; O 2.73 0.03 1.76; O -2.10 1.59 -2.07; O -2.97 1.26 0.95", "formation_energy_eV": {"r²SCAN": 2.58, "HSE06": 2.47, "DD-PBE0": 2.47, "HISS": 2.91, "HSE06, relaxed": 2.49}}, {"site": "O 132 (In4)", "trapped_electrons": {"of_the_highest_filled_level": "In with 3 O has 29% (and gains 0.90 e)"}, "film's_change": {"furthest_move": "In by 1.65 Å", "move_over_0.5_Å": "1 In and 1 O", "bonds_broken": "3 In–O", "bonds_made": "4 In–O"}, "atoms_within_3.5_Å_xyz": "In -0.91 0.68 0.99; In 1.41 1.43 -1.09; In -1.39 -0.89 -1.59; O 0.66 -0.14 -2.39; O -0.31 -2.41 -0.58; O 2.44 0.43 0.52; In 1.83 -1.67 0.59; O 0.62 -1.46 2.22; O -1.70 1.04 -2.28; O -0.03 1.83 2.68; O 1.14 3.15 0.28; O -1.98 2.65 0.80; In 2.03 1.54 2.28; O -2.54 0.37 2.35", "formation_energy_eV": {"r²SCAN": 2.77, "HSE06": 2.59, "DD-PBE0": 2.59, "HISS": 3.14, "HSE06, relaxed": 2.57}}], "level_(+2/0)_from_the_conduction_edge_eV": {"r²SCAN": 0.65, "HSE06": 0.58, "DD-PBE0": 0.3, "HISS": 0.33, "HSE06, relaxed": 0.54}, "methods_agree_on_its_sign": true, "notes": ["The defect was undone at 65 minima of charge +2, and the film gained under 0.05 eV at each."], "run_times": ["rough r²SCAN relaxations of a search, in our DFT code, 126 runs (179 atoms): 113 to 1,993 s each on 4 vCPUs (AMD EPYC, Intel Xeon).", "relaxations with a learned potential, and not DFT, 2 runs (179 atoms): 99 to 114 s each on one shared H100.", "anneals by molecular dynamics, and relaxations with a learned potential, and not DFT, 2 runs (179 atoms): 208 to 382 s each on one shared H100.", "r²SCAN single points at the search's sites, with the search for lower states, in our DFT code, 7 runs (179 atoms): 62 to 127 s each on one H100.", "r²SCAN relaxation and single point, in our DFT code, 10 runs (179 atoms): 218 to 763 s each on 8 vCPUs (AMD EPYC, Intel Xeon).", "single points in HSE06, DD-PBE0, HISS, with the search for lower states, in our DFT code, 18 runs (179 atoms): 40 to 73 s each on one H100.", "HSE06 relaxation and single point, in our DFT code, 10 runs (179 atoms): 22 to 34 s each on one H100.", "r²SCAN relaxation and single point, in our DFT code (180 atoms): 14 s on one H200.", "single points in HSE06, DD-PBE0, HISS, with the search for lower states, in our DFT code (180 atoms): 48 s on one H200.", "HSE06 relaxation and single point, in our DFT code (180 atoms): 25 s on one H200.", "rough r²SCAN relaxations of a search, in our DFT code (180 atoms): 66 s on 8 vCPUs (AMD EPYC).", "single points in r²SCAN, HSE06, DD-PBE0, HISS, with the search for lower states, in our DFT code (180 atoms): 130 s on one H200.", "single points in HSE06, with the search for lower states, in our DFT code (180 atoms): 45 s on one H200.", "the whole cell's rough r²SCAN force constants, by finite differences, in our DFT code, 15 runs (179 atoms): 145 to 215 s each on one H100.", "r²SCAN saddle search and single point, in our DFT code, 8 runs (179 atoms): 246 to 997 s each on 8 vCPUs (AMD EPYC, Intel Xeon).", "HSE06 saddle search and single point, in our DFT code, 7 runs (179 atoms): 32 to 66 s each on one H100.", "the molecule O₂ in each method, in our DFT code (2 atoms): 53 s on one H200."]}